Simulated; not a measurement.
{"formula": "HfCl4", "space_group": "P2/c", "property": "electronic permittivity and Born charges", "method": {"name": "HSE06 perturbation theory, with the ions held, on the structure from r²SCAN+rVV10", "program": "dft", "known_error": "In our tests of HSE06 on 19 crystals without moments, the electronic permittivity was typically 2% from the measured one, and at worst 35% too low."}, "notes": ["The indices and the reflectance, at normal incidence, hold well below the gap and above the vibrations, and the polarisability is by Clausius and Mossotti's relation. A single permittivity is a mean over directions, and the single index and the reflectance follow from the mean electronic permittivity. The principal indices are listed lowest first, and the birefringence is their spread.", "Tensors have x along a and y in the plane of a and b, and a Born tensor is that of the atom at its site's listed position, with a row for each direction of the field. An element's sites are numbered in the structure's order.", "The structure's stability wasn't tested in HSE06.", "The values leave out spin–orbit coupling.", "The remaining notes are on the crystal's structure and ground state.", "The gap of a halide in r²SCAN+rVV10 is typically 25 to 35% too narrow, by our tests."], "caution": "Some of these results are doubtful; see the notes after them.", "structure": {"cell": {"a": 6.282, "b": 7.313, "c": 6.172, "beta": 108.92}, "sites": [["Hf", "2e", 0, 0.1646, 0.25], ["Cl", "4g", 0.2292, 0.1094, 0.9966], ["Cl", "4g", 0.2557, 0.3661, 0.4829]], "relaxed_in": "r²SCAN+rVV10", "starting_structure": "a measured one from the Crystallography Open Database"}, "values": {"electronic_permittivity": 3.08, "refractive_index": 1.75, "principal_refractive_indices": [1.707, 1.749, 1.806], "birefringence": 0.098, "reflectance_below_the_gap": 0.075, "electronic_polarisability_Å3_per_formula_unit": 13.1, "electronic_permittivity_tensor": [[2.92, 0, -0.01], [0, 3.06, 0], [-0.01, 0, 3.26]], "born_charges_e": [{"site": "Hf", "mean": 4.03, "tensor": [[3.36, 0, -0.14], [0, 3.96, 0], [-0.15, 0, 4.77]]}, {"site": "Cl1", "mean": -1.08, "tensor": [[-0.97, 0.04, 0.45], [0.04, -0.88, -0.57], [0.49, -0.7, -1.38]]}, {"site": "Cl2", "mean": -0.94, "tensor": [[-0.71, -0.46, -0.38], [-0.53, -1.1, -0.62], [-0.42, -0.56, -1.0]]}]}, "ground_state": {"method": "r²SCAN+rVV10", "program": "dft", "energy_above_hull_meV_per_atom": 0, "magnetic_order": "none"}, "notes_on_the_results": {"notes": ["Those differ slightly, which adds to the error of any difference between the runs, and can by itself fail a check.", "The field's k-mesh was a little too coarse. So HSE06's response is corrected by two thirds of the change that r²SCAN shows from that mesh to a converged one, since HSE06's electronic permittivity changed by about that share in our tests. Uncorrected, the mean electronic permittivity is 3.05."]}, "run_times": {"this_property": ["HSE06 single point (10 atoms, 8 k-points): 9 s on 16 vCPUs (AMD EPYC).", "HSE06 DFPT permittivity and Born charges with their ground state (10 atoms, 8 k-points): 5.3 min on 16 vCPUs (AMD EPYC).", "r²SCAN DFPT permittivity and Born charges with their ground state (10 atoms, 8 k-points): 74 s on 4 vCPUs (AMD EPYC).", "r²SCAN DFPT permittivity and Born charges with their ground state (10 atoms, 40 k-points, further k-points of its own for the field's response): 9 s on 16 vCPUs (AMD EPYC).", "Together these used 95 vCPU-minutes."]}}